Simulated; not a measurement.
{"formula": "Cu2Cr2O7", "space_group": "Fdd2", "property": "magnetic ground state among collinear orders", "method": {"name": "r²SCAN+U (U = 3 eV on Cu and 1 eV on Cr)", "program": "dft", "known_error": "On oxides and halides with a U in our tests, it told rightly whether a magnet has a net moment or is an antiferromagnet in 158 of 184, missed measured ordered moments by 0.3 μB on average, and gave an order to 10 of 11 that really have none. Its competing phases and elements may have used any of our builds. Put on one zero, their energies agreed within 0.13 meV per atom in nine of ten, but about one magnetic run in fifty ended in another state."}, "notes": ["The moments are spins alone, and a site's is that within a sphere whose radius is about 0.4 of its atom's shortest bond.", "A label such as O1 counts that element's sites, in the structure's order.", "In our tests on ten oxides and oxychlorides of divalent Cu, the gap in r²SCAN with a U missed measured ones by 0.4 eV on average, and was from 1.0 too narrow to 0.4 too wide."], "caution": "Some of these results are doubtful; see the notes after them.", "structure": {"cell": {"a": 8.2, "b": 20.392, "c": 6.447}, "sites": [["Cu", "16b", 0.1021, 0.0822, 0], ["Cr", "16b", 0.0965, 0.3017, 0.7405], ["O", "8a", 0, 0, 0.405], ["O", "16b", 0.075, 0.3529, 0.5284], ["O", "16b", 0.067, 0.2439, 0.273], ["O", "16b", 0.0822, 0.089, 0.7001]], "relaxed_in": "r²SCAN+U (U = 3 eV on Cu and 1 eV on Cr)", "starting_structure": "a guess, made by putting other elements into another crystal's structure, and relaxing or resizing it with learned potentials"}, "values": {"magnetic_order": "ferrimagnetic", "kind_of_order_is_decided_in_this_method": true, "net_moment_μB_per_formula_unit": 0.0, "site_moments_μB": {"Cu": 0.62, "Cr": -0.72, "O1": 0.07, "O2": 0.12, "O3": 0.08, "O4": 0.08}, "list_of_orders": [{"order": "the ground state's order (spins opposed in none of the Cu–Cu pairs at 3.13 Å, none of the Cr–Cr pairs at 3.22 Å, all of the Cr–Cu pairs at 3.22 Å, all at 3.38 Å, all at 3.44 Å and all at 3.86 Å)", "energy_meV_per_magnetic_atom": -86}, {"order": "spins opposed in all of the Cu–Cu pairs at 3.13 Å, none of the Cr–Cr pairs at 3.22 Å, none of the Cr–Cu pairs at 3.22 Å, all at 3.38 Å, all at 3.44 Å and none at 3.86 Å", "energy_meV_per_magnetic_atom": -75}, {"order": "spins opposed in half of the Cu–Cu pairs at 3.13 Å, none of the Cr–Cr pairs at 3.22 Å, 3/4 of the Cr–Cu pairs at 3.22 Å, 3/4 at 3.38 Å, 3/4 at 3.44 Å and 3/4 at 3.86 Å", "energy_meV_per_magnetic_atom": -70}, {"order": "parallel spins (0.9 μB on Cr)", "energy_meV_per_magnetic_atom": 0}]}, "ground_state": {"method": "r²SCAN+U", "program": "dft", "energy_above_hull_meV_per_atom": 62}, "notes_on_the_results": {"notes": ["By their coarse meshes of k-points, the list's energies can be several meV off.", "Spins are parallel out to 3.14 Å, and opposed in all of the Cr–Cu pairs at 3.26 Å and in none of the Cr–Cr pairs at 3.28 Å. The pairs that O bridges at over 140° are Cr–O–Cr at 3.28 Å (143°), all parallel; and Cr–O–Cu at 3.39 Å (143°), all opposed.", "This is the lowest state found from 53 collinear starts. The list's distances and energies, per Cu or Cr atom, are from rougher runs with fewer k-points, on the structure relaxed from parallel spins. With the two compared states relaxed and with the full k-points, this state lies 106 meV per Cu or Cr atom below parallel spins. The list leaves out further states, from −68 up.", "The electrons with a U may settle in several states, and this is the lowest that a search found in this cell."]}}